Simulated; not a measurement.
{"formula": "Mg2TiO4", "space_group": "P4_122", "property": "surface energy and band edges", "of": {"face": "(1 1 0)", "termination": "half a plane of Mg, with MgTiO3 at 1.04 Å beneath it as cut"}, "method": {"name": "r²SCAN on a slab, with HSE06 for the band edges that are marked so", "program": "dft", "known_error": "In our tests on ten faces, ionisation energies were on average 0.4 eV off in HSE06 and 0.8 in r²SCAN, and up to 1.1 and 1.7 too low (MgO), and seven faces' affinities 0.3 and 0.4 eV off on average, and up to 0.9 and 1.2; the surface energy is untested."}, "notes": ["The band edges are the crystal's own, and leave out the face's states in the gap.", "The cut leaves half of one plane on each side, and a face that ends in a whole plane can have very different values.", "The cut breaks 11.3 Mg–O (1.98 to 2.06 Å) and 5.6 Ti–O (2.06 Å) bonds per nm², for the two new faces together.", "The slab is bare and stoichiometric. A learned potential (PET-OMat) chose its cut and starting positions, from which r²SCAN relaxed it, with its middle held. A reconstruction may have been missed.", "The remaining notes are on the crystal's structure and ground state.", "In a wide-gap oxide of Ti, V, Nb, Ta, Mo or W, the gap in r²SCAN is typically 0 to 15% below the measured edge of absorption, by our tests."], "caution": "Some of these results are doubtful; see the notes after them.", "structure": {"cell": {"a": 5.978, "c": 8.395}, "sites": [["Mg", "4a", 0, 0.2484, 0], ["Mg", "4c", 0.2521, 0.2521, 0.375], ["Ti", "4b", 0.5, 0.2365, 0], ["O", "8d", 0.0265, 0.2627, 0.7523], ["O", "8d", 0.2607, 0.4831, 0.9834]], "relaxed_in": "r²SCAN", "starting_structure": "a calculated one from the Materials Cloud three-dimensional crystals database, as copied in the data set Massive Atomic Diversity", "slab": {"atoms": 140, "thickness_A": 21.1, "surface_cell": {"a": 8.39, "b": 8.45, "gamma": 90.0}}}, "values": {"surface_energy_J_per_m2": 1.24, "ionisation_energy_eV": 6.57, "electron_affinity_eV": 2.6, "ionisation_energy_hse06_eV": 7.3, "electron_affinity_hse06_eV": 2.07, "gap_at_face_eV": 3.64, "filled_surface_states_above_valence_top_eV": 0.33, "tensile_surface_stress_averaged_over_directions_N_per_m": 0.7, "outer_atoms_move_out_from_slab_middle_A": {"Mg": -0.87}}, "ground_state": {"method": "r²SCAN", "program": "dft", "energy_above_hull_meV_per_atom": 5, "magnetic_order": "none"}, "notes_on_the_results": {"notes": ["Relaxing forms new Mg–O bonds of 2.13 Å in place of severed ones.", "It moves Mg atoms by up to 1.3 Å, so the values are of a face that has rearranged, and may no longer end as it was cut."]}, "run_times": {"this_property": ["The learned potential PET-OMat, first guess at the structure, which DFT may not use (28 atoms): 8 s on 4 vCPUs (Intel Xeon).", "The learned potential PET-OMat, screening and relaxations of candidate slabs, 4 runs: from 2.4 min (at most 128 atoms, 1 face) to 13 min (at most 128 atoms, 9 faces) on 16 vCPUs (AMD EPYC), summing to 23 min.", "r²SCAN single point, 19 runs: from 21 s (56 atoms, 6 k-points, cell with vacuum) to 14 min (168 atoms, 8 k-points, cell with vacuum) on 16 vCPUs, summing to 49 min.", "r²SCAN single point, 3 runs: from 10 s (28 atoms, 54 k-points) to 24 s (56 atoms, 3×3×3 k-mesh) on 4 vCPUs (AMD EPYC), summing to 48 s.", "r²SCAN relaxation in a fixed cell, 10 runs (cell with vacuum): from 81 s (56 atoms, 6 k-points, 4 steps) to 42 min (168 atoms, 6 k-points, 8 steps) on 16 vCPUs (AMD EPYC), summing to 94 min.", "r²SCAN single point with band energies, 5 runs (cell with vacuum): from 5.6 min (84 atoms, 12 k-points, bands at 29 k-points) to 49 min (168 atoms, 9 k-points, bands at 16 k-points) on 16 vCPUs (AMD EPYC), summing to 1.8 h.", "r²SCAN single point with band energies (28 atoms, 32 k-points, bands at 1 k-point): 9 s on 4 vCPUs (AMD EPYC).", "HSE06 single point, 4 runs: from 30 s (28 atoms, 32 k-points) to 47 min (84 atoms, 4 k-points, cell with vacuum) on 16 vCPUs (AMD EPYC), summing to 72 min.", "HSE06 single point, 2 runs (112 atoms, cell with vacuum): 22 min (4 k-points) and 48 min (6 k-points) on 32 vCPUs (AMD EPYC).", "Together these used 130 vCPU-hours.", "These runs were for 5 cuts of its faces together."]}}